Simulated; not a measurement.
{"formula": "Pb5V3O12F", "space_group": "P6_3/m", "property": "relaxed structure and formation energy", "method": {"name": "r²SCAN", "program": "dft", "known_error": "On oxides and halides in our tests, it missed measured formation enthalpies by 0.07 eV per atom and volumes by 1% on average. Its competing phases and elements may have used any of our builds. Put on one zero, their energies agreed within 0.13 meV per atom in nine of ten, but about one magnetic run in fifty ended in another state."}, "notes": ["A learned potential took the relaxation's first steps, and DFT finished it. No distortion of lower symmetry was looked for, except any that an order of spins or orbitals brings, so the crystal may be unstable against one.", "The values with spin–orbit coupling rest on a further run, with no atom moved. All the others leave it out. In our tests on four compounds of Pb, formation energies lay 0.12 eV per atom below measured enthalpies on average without the coupling, and 0.03 below with it.", "The hull is built from a list of measured and predicted phases of these elements, in the same method. Most of those were relaxed by a learned potential and then loosely by DFT, which in a few left the potential's cell as it was.", "In our tests the cohesive energies of 22 transition metals missed by 0.4 eV per atom on average, and a compound carries its elements' errors in proportion.", "Without spin–orbit coupling, which lowers free atoms of Tl, Pb, Bi and Po, the cohesive energy is too high.", "A label such as Pb1 counts that element's sites, in the structure's order.", "The formation energy is relative to fcc Pb, bcc V, O₂ molecules and F₂ molecules.", "The relaxed crystal is itself among the listed phases, one from the Materials Project.", "In our tests on thirteen oxides of pentavalent V, the gap in r²SCAN was from 13% narrower than the measured one to 30% wider, and more often wider.", "With spin–orbit coupling a gap in r²SCAN is usually too narrow, so it needn't be nearer the real one than the gap without."], "caution": "Some of these results are doubtful; see the notes after them.", "values": {"formation_energy_eV_per_atom": -2.125, "energy_above_hull_meV_per_atom": 0, "cohesive_energy_eV_per_atom": 5.13, "band_gap_eV": 3.16, "gap_is_direct": false, "least_direct_gap_eV": 3.33, "density_g_per_cm3": 6.95, "volume_Å3_per_atom": 15.92, "magnetic_order": "none", "formation_energy_with_spin_orbit_eV_per_atom": -2.041, "band_gap_with_spin_orbit_eV": 3.03, "least_direct_gap_with_spin_orbit_eV": 3.19, "dimensions_of_bonding": 3, "is_polar": false, "nearest_neighbours_Å": {"V–O": 1.71, "Pb–O": 2.43, "Pb–F": 2.49}, "neighbours": {"Pb1": "9 O (3 at 2.49, 3 at 2.72 and 3 at 3.02 Å)", "Pb2": "5 O (1 at 2.43, 2 at 2.58 and 2 at 2.59 Å) and 1 F at 2.49 Å [1 more O at 3.10 Å]", "V": "4 O (2 at 1.71 and 2 at 1.72 Å) [VO₄ tetrahedron, angles 105 to 112°]", "O1": "1 V at 1.72 Å and 2 Pb at 2.49 Å", "O2": "1 V at 1.72 Å and 3 Pb (1 at 2.43 and 2 at 2.72 Å)", "O3": "1 V at 1.71 Å and 3 Pb (1 at 2.58, 1 at 2.59 and 1 at 3.02 Å)", "F": "3 Pb at 2.49 Å"}, "shortest_distances_of_other_pairs_Å": {"Pb–V": 3.25, "Pb–Pb": 3.58}, "lowest_mixture_of_other_formulas": [{"formula": "Pb3V2O8", "space_group": "C2", "share_of_atoms": 0.929, "formation_energy_eV_per_atom": -2.076, "structure_is_from": "the Materials Project"}, {"formula": "PbF2", "space_group": "Fm-3m", "share_of_atoms": 0.071, "formation_energy_eV_per_atom": -2.557, "structure_is_from": "the Materials Project"}], "energy_above_that_mixture_meV_per_atom": -15}, "structure": {"cell": {"a": 10.194, "c": 7.431}, "sites": [["Pb", "4f", "1/3", "2/3", 0.0091], ["Pb", "6h", 0.2487, 0.0088, 0.25], ["V", "6h", 0.4024, 0.3753, 0.25], ["O", "6h", 0.1662, 0.6724, 0.25], ["O", "6h", 0.5229, 0.1202, 0.25], ["O", "12i", 0.0882, 0.3455, 0.568], ["F", "2a", 0, 0, 0.25]], "relaxed_in": "r²SCAN", "before_relaxation": {"source": "a calculated one from the Materials Cloud three-dimensional crystals database, as copied in the data set Massive Atomic Diversity", "space_group": "P6_3/m", "cell": {"a": 10.14, "c": 7.392}, "sites": [["Pb", "4f", "1/3", "2/3", 0.007], ["Pb", "6h", 0.2479, 0.0073, 0.25], ["V", "6h", 0.4019, 0.3736, 0.25], ["O", "6h", 0.166, 0.6743, 0.25], ["O", "6h", 0.5238, 0.122, 0.25], ["O", "12i", 0.0901, 0.3454, 0.5666], ["F", "2a", 0, 0, 0.25]]}}, "notes_on_the_results": {"notes": ["Through its 9 O, Pb1 shares faces with 2 Pb, edges with 3 Pb and 3 V, and corners with 3 Pb and 3 V. Through its 5 O and 1 F, Pb2 shares edges with 2 Pb and 1 V, and corners with 8 Pb (Pb–F/O–Pb 102 to 120°) and 3 V. Through its 4 O, V shares edges with 3 Pb, and corners with 5 Pb.", "Another structure of this formula, one from the Materials Project in space group P6_3/m too, lies 4 meV per atom above the crystal, which counts as a tie, and its volume is about 4% smaller.", "No moments survive from a start with parallel spins.", "The band gap is indirect, from A to K. The least direct gap lies at a point near k = (0.33, 0.14, 0.3). Here k is in the reciprocal axes of the conventional cell.", "Its band edges weren't searched for again with spin–orbit coupling, so its gap with that may be too wide."]}, "run_times": {"relaxation_and_ground_state": ["The learned potential PET-OMat, first guess at the structure, which DFT may not use (42 atoms): 11 s on 4 vCPUs (AMD EPYC).", "r²SCAN single point (42 atoms, 3×3×3 k-mesh, spin-polarised): 13 s on 16 vCPUs (AMD EPYC).", "r²SCAN single point (42 atoms, 12 k-points): 16 s on 4 vCPUs (AMD EPYC).", "r²SCAN relaxation, 2 runs (42 atoms): 13 s (80 k-points, 2 steps) and 23 s (3×3×3 k-mesh, 8 steps) on 16 vCPUs (AMD EPYC).", "r²SCAN single point with band energies, 3 runs (42 atoms, 3×3×3 k-mesh): from 19 s (bands at 27 k-points) to 28 s (bands at 45 k-points) on 16 vCPUs (AMD EPYC), summing to 69 s.", "r²SCAN+SOC single point with band energies (42 atoms, 12 k-points, bands at 11 k-points): 26 s on 16 vCPUs (AMD EPYC).", "Together these used 40 vCPU-minutes."]}}